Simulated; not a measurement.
{"formula": "KRhNpS3", "space_group": "Cmcm", "property": "magnetic ground state among collinear orders", "method": {"name": "r²SCAN", "program": "dft", "known_error": "On compounds of Ce, Yb and the actinides in our tests, it told rightly whether a magnet has a net moment or is an antiferromagnet in 29 of 41, and gave moments to 30 of 43 that have no magnetic order."}, "notes": ["The moments are spins alone, and a site's is that within a sphere whose radius is about 0.4 of its atom's shortest bond.", "The values with spin–orbit coupling rest on a further run, with no atom moved and the spins started along c. All the others leave it out. A small change in an actinide's spin doesn't show that the coupling matters little.", "A partly filled 5f shell has several states in r²SCAN, and a calculation can end in one that is up to 0.1 eV per atom above the lowest, with another gap and another ranking of the magnetic orders.", "The moments on neptunium are the spins alone, without the orbital moment, which opposes the spin and is usually as large or larger. The real moments on neptunium, and their order, may be quite different, or they may vanish.", "r²SCAN puts the filled 5f levels of neptunium too high and the empty ones too low, so the real gap may be much wider than r²SCAN's.", "The ground state's two gaps alone don't show whether spin–orbit coupling has inverted the bands."], "caution": "Some of these results are doubtful; see the notes after them.", "structure": {"cell": {"a": 3.964, "b": 13.706, "c": 10.508}, "sites": [["K", "4c", 0, 0.2652, 0.25], ["Rh", "4c", 0, 0.5458, 0.25], ["Np", "4a", 0, 0, 0], ["S", "4c", 0, 0.958, 0.25], ["S", "8f", 0, 0.3703, 0.5526]], "relaxed_in": "r²SCAN", "starting_structure": "a calculated one from the Open Quantum Materials Database"}, "values": {"magnetic_order": "antiferromagnetic", "kind_of_order_is_decided_in_this_method": true, "net_moment_μB_per_formula_unit": 0.0, "site_moments_μB": {"Rh": [0.04, -0.04], "Np": [3.07, -3.07]}, "with_spin_orbit": {"sizes_of_spin_moments_μB": {"Np": 2.87}}, "without_it_on_the_same_k_points": {"sizes_of_spin_moments_μB": {"Np": 3.07}}, "list_of_orders": [{"order": "the ground state's order (spins opposed in all of the Np–Np pairs at 3.90 Å, none at 5.23 Å and half at 7.21 Å)", "energy_meV_per_magnetic_atom": -16.7}, {"order": "Np opposed to Rh (spins opposed in all of the Np–Rh pairs at 3.31 Å, none of the Np–Np pairs at 3.90 Å, none at 5.23 Å, all of the Np–Rh pairs at 6.92 Å and none of the Np–Np pairs at 7.21 Å) (0.4 μB on Rh)", "energy_meV_per_magnetic_atom": 0}, {"order": "spins opposed in all of the Np–Rh pairs at 3.31 Å, none of the Np–Np pairs at 3.90 Å, none at 5.23 Å, none of the Np–Rh pairs at 6.92 Å and all of the Np–Np pairs at 7.21 Å (0.3 μB on Rh)", "energy_meV_per_magnetic_atom": 0.6}, {"order": "spins opposed in none of the Np–Np pairs at 3.90 Å, all at 5.23 Å and none at 7.21 Å", "energy_meV_per_magnetic_atom": 3.3}]}, "ground_state": {"method": "r²SCAN", "program": "dft", "energy_above_hull_meV_per_atom": 122}, "notes_on_the_results": {"notes": ["By their coarse meshes of k-points, the list's energies can be several meV off.", "Spins are opposed in all of the Np–Np pairs at 3.96 Å and in none at 5.25 Å. The spins form alternating (110) layers, 3.8 Å apart. The pairs that S bridges at over 140° are Np–S–Np at 5.25 Å (155°), all parallel.", "This is the lowest state found from 14 collinear starts. The list's distances and energies, per Np, are from rougher runs with fewer k-points, on the structure relaxed from parallel spins. With the two compared states relaxed and with the full k-points, this state lies 39 meV per Np below the state that parallel spins led to. Some spins of a parallel start turned over by themselves, so there is no relaxed parallel state to compare with. The list leaves out further states, from +6.8 up.", "In its magnetic order, a distortion shifts atoms by up to 0.01 Å, which is averaged out in the structure that is given."]}}